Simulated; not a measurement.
{"formula": "BaTm2CoO5", "space_group": "Pnma", "property": "relaxed structure and formation energy", "method": {"name": "r²SCAN+U (U = 2.3 eV on Co)", "program": "our DFT code", "known_error": "On oxides and halides with a U in our tests, it missed measured formation enthalpies by 0.03 eV per atom and volumes by 1% on average. Its competing phases and elements may have used any of our builds. Put on one zero, their energies agreed within 0.13 meV per atom in nine of ten, but about one magnetic run in fifty ended in another state."}, "notes": ["A learned potential took the relaxation's first steps, and DFT finished it. No distortion of lower symmetry was looked for, except any that an order of spins or orbitals brings, so the crystal may be unstable against one.", "The hull is built from a list of measured and predicted phases of these elements, in the same method. Most of those were relaxed by a learned potential and then loosely by DFT, which in a few left the potential's cell as it was.", "The energies of the metals with a U, and of O₂, F₂ and Cl₂, each have a shift that is fitted to measured formation enthalpies.", "A label such as Tm1 counts that element's sites, in the structure's order.", "The formation energy is relative to bcc Ba, hcp Tm (taken without spin, though weak 5d moments would lower that metal by about 25 meV per atom in r²SCAN with 4f frozen), Co's fitted energy and O₂'s fitted energy.", "Tm is calculated as trivalent, with its 4f electrons held in the core, so their moment and levels are left out. Its PAW file is pslibrary's, regenerated with an added f projector that was set by agreement with VASP.", "Holding 4f in the core leaves false steps in formation energy from one lanthanide to the next. In our tests against measurement, and relative to La₂O₃, the sesquioxides in plain r²SCAN are bound too weakly by 0.4 eV for each Pr, 0.25 for Nd and 0.1 for Sm, and too strongly by up to 0.1 for Tb to Er and 0.2 for Tm. Gd's and Lu's, with 4f in the valence, are 0.15 and 0.2 too weak on that scale. The steps are smaller in alloys. The energy above the hull mostly cancels these steps. A frozen 4f shell overstates the lanthanides' contraction. In our r²SCAN tests against measured cells, insulators' volumes were typically 2% too large with Pr or Nd and 1 to 2% too small with Dy to Tm, against 0.5% too large with Y, La or Lu. Tm's empty 4f level may really lie below the conduction band, and narrow the gap.", "Its gap is called direct or indirect in the zone of the magnetic cell, which is twice as large as the crystal's primitive cell and folds its bands.", "In our tests on oxides, the gap in r²SCAN with a U missed measured ones by 0.5 eV on average, and was about as often too wide as too narrow.", "r²SCAN+U can choose the wrong magnetic order, or give one to a crystal that really has none."], "caution": "Some of these results are doubtful; see the notes after them.", "values": {"formation_energy_eV_per_atom": -3.226, "energy_above_hull_meV_per_atom": 0, "band_gap_eV": 2.93, "gap_is_direct": false, "least_direct_gap_eV": 2.94, "density_g_per_cm3": 8.54, "volume_Å3_per_atom": 13.27, "magnetic_order_without_4f_moments": "antiferromagnetic", "kind_of_order_is_decided_in_this_method": true, "net_moment_without_4f_moments_μB_per_formula_unit": 0.0, "dimensions_of_bonding": 3, "is_polar": false, "nearest_neighbours_Å": {"Co–O": 2.0, "Tm–O": 2.26, "Ba–O": 2.7}, "neighbours": {"Ba": "11 O at 2.70 to 3.24 Å and 1 Co at 3.17 Å", "Tm1 and Tm2": "7 O at 2.26 to 2.35 Å and 1 Co at 2.76 to 2.98 Å", "Co": "5 O (1 at 2.00, 2 at 2.02 and 2 at 2.09 Å) and 2 Tm at 2.76 and 2.98 Å [CoO₅ square pyramid]", "O1": "1 Co at 2.00 Å, 2 Tm at 2.27 and 2.30 Å and 3 Ba (1 at 2.70 and 2 at 2.83 Å)", "O2 and O3": "1 Co at 2.02 to 2.09 Å, 3 Tm at 2.26 to 2.35 Å and 2 Ba at 2.87 to 3.24 Å"}, "shortest_distances_of_other_pairs_Å": {"Tm–Tm": 3.28, "Ba–Tm": 3.45, "Ba–Ba": 3.88}, "lowest_mixture_of_other_formulas": [{"formula": "Tm2O3", "space_group": "Ia-3", "share_of_atoms": 0.556, "formation_energy_eV_per_atom": -4.104, "structure_is_from": "the Materials Project"}, {"formula": "BaCoO2", "space_group": "P3_121", "share_of_atoms": 0.444, "formation_energy_eV_per_atom": -2.089, "structure_is_from": "the Materials Project"}], "energy_above_that_mixture_meV_per_atom": -18}, "structure": {"cell": {"a": 12.129, "b": 5.65, "c": 6.971}, "sites": [["Ba", "4c", 0.0997, 0.25, 0.0794], ["Tm", "4c", 0.2084, 0.25, 0.6215], ["Tm", "4c", 0.4257, 0.25, 0.9021], ["Co", "4c", 0.3467, 0.25, 0.307], ["O", "4c", 0.3968, 0.25, 0.5797], ["O", "8d", 0.0655, 0.5013, 0.6651], ["O", "8d", 0.2246, 0.5003, 0.3639]], "relaxed_in": "r²SCAN+U (U = 2.3 eV on Co)", "before_relaxation": {"source": "a calculated one from the Materials Project", "space_group": "Pnma", "cell": {"a": 12.229, "b": 5.699, "c": 7.047}, "sites": [["Ba", "4c", 0.1006, 0.25, 0.0792], ["Tm", "4c", 0.2085, 0.25, 0.6195], ["Tm", "4c", 0.4255, 0.25, 0.9018], ["Co", "4c", 0.3476, 0.25, 0.3077], ["O", "4c", 0.3967, 0.25, 0.5791], ["O", "8d", 0.0658, 0.5018, 0.6643], ["O", "8d", 0.2246, 0.5004, 0.3626]]}}, "notes_on_the_results": {"notes": ["Through its 11 O, Ba shares faces with 2 Ba, 6 Tm and 3 Co, edges with 3 Tm and 1 Co, and corners with 6 Ba and 5 Tm. Through its 7 O, Tm1 shares faces with 3 Ba, 1 Tm and 1 Co, edges with 1 Ba, 3 Tm and 2 Co, and corners with 3 Ba and 4 Tm. Through its 7 O, Tm2 shares faces with 3 Ba and 1 Tm, edges with 2 Ba, 5 Tm and 1 Co, and corners with 2 Ba and 5 Co. Through its 5 O, Co shares faces with 3 Ba and 1 Tm, edges with 1 Ba and 3 Tm, and corners with 5 Tm.", "Learned potentials relaxed some other structures of this formula and put them higher, and DFT didn't calculate them, so one may still be lower. The nearest is in space group Immm, and is estimated to lie about 35 meV per atom higher.", "The relaxed crystal is itself among the listed phases, one from the Materials Project, and the Materials Project or the COD lists a sample in its space group.", "Occupations of the d shells' natural orbitals, out of 1 for each spin, with U = 2.3 eV on Co: Co, majority 1.00 × 2, 0.99 × 2, 0.98 and minority 0.98 × 2, 0.17, 0.12, 0.07.", "The electrons with a U may settle in several states, and this is the lowest that a search found in this cell."]}, "run_times": {"relaxation_and_ground_state": ["The learned potential PET-OMat, first guess at the structure, which DFT may not use (36 atoms): 12 s on 4 vCPUs (AMD EPYC).", "Our DFT code, r²SCAN+U single point, 25 runs (spin-polarised): from 11 s (36 atoms, 24 k-points, light settings) to 1.7 min (72 atoms, 48 k-points) on 16 vCPUs (AMD EPYC), summing to 14 min.", "Our DFT code, r²SCAN+U single point (36 atoms, 24 k-points, light settings): 23 s on 4 vCPUs (AMD EPYC).", "Our DFT code, r²SCAN+U search for the lowest filling of the orbitals (36 atoms, 8 k-points, spin-polarised, light settings): 11 min on 4 vCPUs (AMD EPYC).", "Our DFT code, r²SCAN+U search for the lowest filling of the orbitals (72 atoms, 4 k-points, spin-polarised, light settings): 38 s on 16 vCPUs (AMD EPYC).", "Our DFT code, r²SCAN+U relaxation (36 atoms, 24 k-points, spin-polarised, 5 steps): 28 s on 16 vCPUs (AMD EPYC).", "Our DFT code, r²SCAN+U single point with band energies, 2 runs (72 atoms, 48 k-points, spin-polarised): 2.9 min (bands at 20 k-points) and 3.7 min (bands at 55 k-points) on 16 vCPUs (AMD EPYC).", "Together these used 6.6 vCPU-hours."]}}